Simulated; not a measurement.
{"formula": "Fr2AgAs", "space_group": "Cmcm", "property": "spin–orbit splittings at the band edges", "method": {"name": "r²SCAN with spin–orbit coupling", "program": "dft", "known_error": "In our tests on 11 semiconductors with no atom heavier than tellurium, r²SCAN's split-off energies were typically 5% under the measured ones (in Carrier and Wei, arXiv:cond-mat/0403409), while its gaps are usually too narrow, and its spin splittings have had only one test against measurement (Sakano et al., arXiv:1205.3005)."}, "notes": ["The bands, and so the gap, were made self-consistent with spin–orbit coupling, with no atom moved.", "The crystal has an inversion, which with time reversal keeps every level twofold, so no band's spins are split.", "The remaining notes are on the crystal's structure and ground state.", "Nearly all the compounds of Fr from which the hull is built are copies of like elements' compounds, so a missing competing phase is likelier than usual."], "caution": "The crystal's structure or ground state is in some doubt; see the notes after the results.", "values": {"r²SCAN_gap_without_the_coupling_eV": 1.06, "r²SCAN_gap_with_the_coupling_eV": 1.08, "valence_top_at": "Γ", "conduction_bottom_at": "Γ", "valence_spin_splitting_meV": 0, "valence_spin_splitting_coefficient_α_eV_Å": 0, "conduction_spin_splitting_meV": 0, "conduction_spin_splitting_coefficient_α_eV_Å": 0}, "structure": {"cell": {"a": 11.349, "b": 8.088, "c": 6.539}, "sites": [["Fr", "8g", 0.1709, 0.3501, 0.25], ["Ag", "4a", 0, 0, 0], ["As", "4c", 0, 0.7606, 0.25]], "relaxed_in": "r²SCAN+rVV10", "starting_structure": "a guess, made by putting other elements into another crystal's structure, with its cell estimated from like compounds, by learned potentials and a fit to DFT's volumes"}, "ground_state": {"method": "r²SCAN+rVV10", "program": "dft", "energy_above_hull_meV_per_atom": 0, "magnetic_order": "none"}, "notes_on_the_results": {"notes": ["Without the coupling, neither edge is a threefold level that lies clear of the other bands, so no split-off energy is given.", "The remaining notes are on the crystal's structure and ground state.", "At its size, the gap in r²SCAN+rVV10 is typically 20 to 40% too narrow, by our tests, and can be under half the real one."]}, "run_times": {"this_property": ["r²SCAN single point, 2 runs (8 atoms): 15 s (36 k-points) and 24 s (144 k-points) on 4 vCPUs (Intel Xeon).", "r²SCAN single point with band energies, 2 runs (8 atoms, 36 k-points): 11 s (bands at 4 k-points) and 27 s (bands at 55 k-points) on 4 vCPUs (Intel Xeon).", "r²SCAN+SOC single point with band energies (8 atoms, 36 k-points, with a search for the band edges over many further k-points): 1.8 min on 16 vCPUs (AMD EPYC).", "Together these used 34 vCPU-minutes."]}}